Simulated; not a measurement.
{"material": "amorphous La₀.₈Al₀.₂O₁.₂₉N₀.₁₄ on 4H-SiC", "family": "amorphous insulators on GaN and silicon carbide", "design": {"channel": "4H-SiC", "host": "La", "guest": "Al", "share": 0.2, "nitrogen": 0.1}, "what": "one periodic stack of amorphous La₀.₈Al₀.₂O₁.₂₉N₀.₁₄ and 4H-SiC(0001), with two interfaces", "formula": "Al7La29C120H24N6O57Si120", "method": "Quenched from the melt with the learned potential PET-MAD, and partly relaxed in r²SCAN with the channel's inner planes held. The barriers use this stack's line-up, HSE06 edges for the channel, and dielectric-dependent PBE0 edges for the vibrating glass. The channel is two mirrored halves, whose backs are capped with hydrogen and face each other across a gap.", "check_against_measurements": {"summary": "Barriers for holes were compared with 18 photoemission values from three groups, mostly of simple oxides on GaN. A change of insulator within one group's values was 0.63 eV off, against 1.03 eV for predicting no change, but among the metal oxides alone it was hardly better than predicting no change. Barriers for electrons failed the same check (1.6 eV off, no better than no change), and oxynitrides, the interface's own dipole and the other properties are unchecked.", "properties": {"barrier for holes": {"bar": "missed, with an error in a change of 0.63 eV, where 0.5 was allowed and predicting no change gives 1.03", "least_change_taken_as_resolved": "0.65 eV"}}, "failed": {"barrier for electrons": "an error in a change of 1.63 eV, against a bar of 0.50 and 1.60 for predicting no change"}}, "known_limit": "Against 12 measured cases on GaN and SiC, ten of this method's conduction edges were within about 0.8 eV, as often high as low. MgO's was about 3 eV too low, and that of an oxide of Al and Ti 1.5 eV too high. So a change in the barrier for electrons between insulators was no better than predicting none.", "caveats": ["By our own rule, a cell is partly crystallised if its cations' strongest Bragg peak is over half a perfect crystal's. Glassy ones have 0.15 to 0.4 of it, and some lie between.", "The hybrid's gaps of these glasses can miss those of real films by about 2 eV either way. Silica's is 9.9 eV against a measured 8.9 (Afanas'ev and Stesmans, 2000), and MgO's barriers on GaN are 2.3 eV for holes and 0.1 for electrons, against a measured 1.2 and 2.8 (Supardan and colleagues, 2019)."], "quench_ps": 13.8, "partly_crystallised": false, "strongest_bragg_peak_of_the_cations": 0.452, "barriers_ev": {"electrons": 0.191, "holes": 0.844}, "r2scan_gap_at_one_k_point_ev": 1.193, "largest_force_left_ev_angstrom": 0.084, "structure_from_learned_potential": {"lattice_angstrom": [[9.228, 5.328, 0.0], [-9.228, 5.328, 0.0], [0.0, 0.0, 46.007]], "sites_fractional": [["Si", 0.9998, 0.5032, 0.5958], ["Si", 0.1685, 0.8283, 0.5961], ["Si", 0.9985, 0.0054, 0.5992], ["Si", 0.1676, 0.3364, 0.5979], ["Si", 0.339, 0.6692, 0.5953], ["Si", 0.3354, 0.1617, 0.5992], ["Si", 0.5019, 0.5012, 0.5954], ["Si", 0.6683, 0.8483, 0.5944], ["Si", 0.4969, 0.9999, 0.5908], ["Si", 0.6669, 0.3367, 0.5956], ["Si", 0.8332, 0.6732, 0.5965], ["Si", 0.8296, 0.1693, 0.5958], ["C", 0.1689, 0.6646, 0.5816], ["C", 0.3294, 0.998, 0.5813], ["C", 0.1693, 0.1693, 0.5844], ["C", 0.3341, 0.4999, 0.5823], ["C", 0.4987, 0.8351, 0.58], ["C", 0.4991, 0.3324, 0.5826], ["C", 0.6667, 0.6738, 0.5826], ["C", 0.8366, 0.0073, 0.5815], ["C", 0.6652, 0.1695, 0.5811], ["C", 0.8331, 0.5044, 0.5823], ["C", 0.0024, 0.8369, 0.5836], ["C", 0.0, 0.3352, 0.5831], ["Si", 0.1668, 0.666, 0.5409], ["Si", 0.332, 0.9997, 0.5406], ["Si", 0.1672, 0.1671, 0.5425], ["Si", 0.333, 0.4991, 0.5412], ["Si", 0.4994, 0.8332, 0.5398], ["Si", 0.4992, 0.3327, 0.5414], ["Si", 0.667, 0.6681, 0.5413], ["Si", 0.8349, 0.0016, 0.541], ["Si", 0.6663, 0.167, 0.5403], ["Si", 0.8333, 0.501, 0.5412], ["Si", 0.0005, 0.8344, 0.5419], ["Si", 0.0004, 0.3333, 0.5416], ["C", 0.1667, 0.5, 0.5274], ["C", 0.3333, 0.8333, 0.5274], ["C", 0.1667, 1.0, 0.5274], ["C", 0.3333, 0.3333, 0.5274], ["C", 0.5, 0.6667, 0.5274], ["C", 0.5, 0.1667, 0.5274], ["C", 0.6667, 0.5, 0.5274], ["C", 0.8333, 0.8333, 0.5274], ["C", 0.6667, 1.0, 0.5274], ["C", 0.8333, 0.3333, 0.5274], ["C", 0.0, 0.6667, 0.5274], ["C", 0.0, 0.1667, 0.5274], ["Si", 0.1667, 0.5, 0.4862], ["Si", 0.3333, 0.8333, 0.4862], ["Si", 0.1667, 1.0, 0.4862], ["Si", 0.3333, 0.3333, 0.4862], ["Si", 0.5, 0.6667, 0.4862], ["Si", 0.5, 0.1667, 0.4862], ["Si", 0.6667, 0.5, 0.4862], ["Si", 0.8333, 0.8333, 0.4862], ["Si", 0.6667, 1.0, 0.4862], ["Si", 0.8333, 0.3333, 0.4862], ["Si", 0.0, 0.6667, 0.4862], ["Si", 0.0, 0.1667, 0.4862], ["C", 0.1667, 0.6667, 0.4725], ["C", 0.3333, 0.0, 0.4725], ["C", 0.1667, 0.1667, 0.4725], ["C", 0.3333, 0.5, 0.4725], ["C", 0.5, 0.8333, 0.4725], ["C", 0.5, 0.3333, 0.4725], ["C", 0.6667, 0.6667, 0.4725], ["C", 0.8333, 0.0, 0.4725], ["C", 0.6667, 0.1667, 0.4725], ["C", 0.8333, 0.5, 0.4725], ["C", 0.0, 0.8333, 0.4725], ["C", 0.0, 0.3333, 0.4725], ["Si", 0.1667, 0.6667, 0.4315], ["Si", 0.3333, 0.0, 0.4315], ["Si", 0.1667, 0.1667, 0.4315], ["Si", 0.3333, 0.5, 0.4315], ["Si", 0.5, 0.8333, 0.4315], ["Si", 0.5, 0.3333, 0.4315], ["Si", 0.6667, 0.6667, 0.4315], ["Si", 0.8333, 0.0, 0.4315], ["Si", 0.6667, 0.1667, 0.4315], ["Si", 0.8333, 0.5, 0.4315], ["Si", 0.0, 0.8333, 0.4315], ["Si", 0.0, 0.3333, 0.4315], ["C", 1.0, 0.5, 0.4179], ["C", 0.1667, 0.8333, 0.4179], ["C", 0.0, 0.0, 0.4179], ["C", 0.1667, 0.3333, 0.4179], ["C", 0.3333, 0.6667, 0.4179], ["C", 0.3333, 0.1667, 0.4179], ["C", 0.5, 0.5, 0.4179], ["C", 0.6667, 0.8333, 0.4179], ["C", 0.5, 1.0, 0.4179], ["C", 0.6667, 0.3333, 0.4179], ["C", 0.8333, 0.6667, 0.4179], ["C", 0.8333, 0.1667, 0.4179], ["Si", 1.0, 0.5, 0.3767], ["Si", 0.1667, 0.8333, 0.3767], ["Si", 0.0, 0.0, 0.3767], ["Si", 0.1667, 0.3333, 0.3767], ["Si", 0.3333, 0.6667, 0.3767], ["Si", 0.3333, 0.1667, 0.3767], ["Si", 0.5, 0.5, 0.3767], ["Si", 0.6667, 0.8333, 0.3767], ["Si", 0.5, 1.0, 0.3767], ["Si", 0.6667, 0.3333, 0.3767], ["Si", 0.8333, 0.6667, 0.3767], ["Si", 0.8333, 0.1667, 0.3767], ["C", 0.1667, 0.6667, 0.363], ["C", 0.3333, 0.0, 0.363], ["C", 0.1667, 0.1667, 0.363], ["C", 0.3333, 0.5, 0.363], ["C", 0.5, 0.8333, 0.363], ["C", 0.5, 0.3333, 0.363], ["C", 0.6667, 0.6667, 0.363], ["C", 0.8333, 0.0, 0.363], ["C", 0.6667, 0.1667, 0.363], ["C", 0.8333, 0.5, 0.363], ["C", 0.0, 0.8333, 0.363], ["C", 0.0, 0.3333, 0.363], ["H", 0.1667, 0.6667, 0.3398], ["H", 0.3333, 0.0, 0.3398], ["H", 0.1667, 0.1667, 0.3398], ["H", 0.3333, 0.5, 0.3398], ["H", 0.5, 0.8333, 0.3398], ["H", 0.5, 0.3333, 0.3398], ["H", 0.6667, 0.6667, 0.3398], ["H", 0.8333, 0.0, 0.3398], ["H", 0.6667, 0.1667, 0.3398], ["H", 0.8333, 0.5, 0.3398], ["H", 0.0, 0.8333, 0.3398], ["H", 0.0, 0.3333, 0.3398], ["Si", 0.9982, 0.498, 0.0061], ["Si", 0.1624, 0.8318, 0.0013], ["Si", 0.0027, 0.0014, 0.001], ["Si", 0.1634, 0.3329, 0.0003], ["Si", 0.3279, 0.6635, 0.9989], ["Si", 0.3339, 0.1673, 0.0016], ["Si", 0.4955, 0.4959, 0.9988], ["Si", 0.6668, 0.8343, 0.9993], ["Si", 0.4969, 0.9982, 0.9986], ["Si", 0.6751, 0.3324, 0.9957], ["Si", 0.8333, 0.6701, 0.9964], ["Si", 0.8331, 0.1628, 0.9996], ["C", 0.1664, 0.6666, 0.0148], ["C", 0.3318, 0.9989, 0.0137], ["C", 0.1674, 0.1688, 0.0145], ["C", 0.3316, 0.4993, 0.0134], ["C", 0.4976, 0.8315, 0.0123], ["C", 0.5046, 0.334, 0.0124], ["C", 0.6638, 0.6643, 0.0118], ["C", 0.8328, 0.9977, 0.0142], ["C", 0.6655, 0.1639, 0.0127], ["C", 0.8322, 0.503, 0.0129], ["C", 0.9972, 0.8318, 0.0142], ["C", 0.9981, 0.3308, 0.0144], ["Si", 0.1669, 0.6667, 0.0556], ["Si", 0.3334, 0.0002, 0.0547], ["Si", 0.1668, 0.1671, 0.0551], ["Si", 0.3337, 0.5001, 0.0545], ["Si", 0.5, 0.8332, 0.054], ["Si", 0.5017, 0.3339, 0.054], ["Si", 0.6664, 0.6662, 0.0538], ["Si", 0.8325, 0.999, 0.0548], ["Si", 0.6659, 0.1661, 0.0538], ["Si", 0.8324, 0.5008, 0.0545], ["Si", 0.9989, 0.8326, 0.0547], ["Si", 0.9994, 0.3325, 0.0555], ["C", 0.1667, 0.5, 0.0683], ["C", 0.3333, 0.8333, 0.0683], ["C", 0.1667, 1.0, 0.0683], ["C", 0.3333, 0.3333, 0.0683], ["C", 0.5, 0.6667, 0.0683], ["C", 0.5, 0.1667, 0.0683], ["C", 0.6667, 0.5, 0.0683], ["C", 0.8333, 0.8333, 0.0683], ["C", 0.6667, 1.0, 0.0683], ["C", 0.8333, 0.3333, 0.0683], ["C", 0.0, 0.6667, 0.0683], ["C", 0.0, 0.1667, 0.0683], ["Si", 0.1667, 0.5, 0.1095], ["Si", 0.3333, 0.8333, 0.1095], ["Si", 0.1667, 1.0, 0.1095], ["Si", 0.3333, 0.3333, 0.1095], ["Si", 0.5, 0.6667, 0.1095], ["Si", 0.5, 0.1667, 0.1095], ["Si", 0.6667, 0.5, 0.1095], ["Si", 0.8333, 0.8333, 0.1095], ["Si", 0.6667, 1.0, 0.1095], ["Si", 0.8333, 0.3333, 0.1095], ["Si", 0.0, 0.6667, 0.1095], ["Si", 0.0, 0.1667, 0.1095], ["C", 0.1667, 0.6667, 0.1232], ["C", 0.3333, 0.0, 0.1232], ["C", 0.1667, 0.1667, 0.1232], ["C", 0.3333, 0.5, 0.1232], ["C", 0.5, 0.8333, 0.1232], ["C", 0.5, 0.3333, 0.1232], ["C", 0.6667, 0.6667, 0.1232], ["C", 0.8333, 0.0, 0.1232], ["C", 0.6667, 0.1667, 0.1232], ["C", 0.8333, 0.5, 0.1232], ["C", 0.0, 0.8333, 0.1232], ["C", 0.0, 0.3333, 0.1232], ["Si", 0.1667, 0.6667, 0.1642], ["Si", 0.3333, 0.0, 0.1642], ["Si", 0.1667, 0.1667, 0.1642], ["Si", 0.3333, 0.5, 0.1642], ["Si", 0.5, 0.8333, 0.1642], ["Si", 0.5, 0.3333, 0.1642], ["Si", 0.6667, 0.6667, 0.1642], ["Si", 0.8333, 0.0, 0.1642], ["Si", 0.6667, 0.1667, 0.1642], ["Si", 0.8333, 0.5, 0.1642], ["Si", 0.0, 0.8333, 0.1642], ["Si", 0.0, 0.3333, 0.1642], ["C", 1.0, 0.5, 0.1777], ["C", 0.1667, 0.8333, 0.1777], ["C", 0.0, 0.0, 0.1777], ["C", 0.1667, 0.3333, 0.1777], ["C", 0.3333, 0.6667, 0.1777], ["C", 0.3333, 0.1667, 0.1777], ["C", 0.5, 0.5, 0.1777], ["C", 0.6667, 0.8333, 0.1777], ["C", 0.5, 1.0, 0.1777], ["C", 0.6667, 0.3333, 0.1777], ["C", 0.8333, 0.6667, 0.1777], ["C", 0.8333, 0.1667, 0.1777], ["Si", 1.0, 0.5, 0.2189], ["Si", 0.1667, 0.8333, 0.2189], ["Si", 0.0, 0.0, 0.2189], ["Si", 0.1667, 0.3333, 0.2189], ["Si", 0.3333, 0.6667, 0.2189], ["Si", 0.3333, 0.1667, 0.2189], ["Si", 0.5, 0.5, 0.2189], ["Si", 0.6667, 0.8333, 0.2189], ["Si", 0.5, 1.0, 0.2189], ["Si", 0.6667, 0.3333, 0.2189], ["Si", 0.8333, 0.6667, 0.2189], ["Si", 0.8333, 0.1667, 0.2189], ["C", 0.1667, 0.6667, 0.2326], ["C", 0.3333, 0.0, 0.2326], ["C", 0.1667, 0.1667, 0.2326], ["C", 0.3333, 0.5, 0.2326], ["C", 0.5, 0.8333, 0.2326], ["C", 0.5, 0.3333, 0.2326], ["C", 0.6667, 0.6667, 0.2326], ["C", 0.8333, 0.0, 0.2326], ["C", 0.6667, 0.1667, 0.2326], ["C", 0.8333, 0.5, 0.2326], ["C", 0.0, 0.8333, 0.2326], ["C", 0.0, 0.3333, 0.2326], ["H", 0.1667, 0.6667, 0.2559], ["H", 0.3333, 0.0, 0.2559], ["H", 0.1667, 0.1667, 0.2559], ["H", 0.3333, 0.5, 0.2559], ["H", 0.5, 0.8333, 0.2559], ["H", 0.5, 0.3333, 0.2559], ["H", 0.6667, 0.6667, 0.2559], ["H", 0.8333, 0.0, 0.2559], ["H", 0.6667, 0.1667, 0.2559], ["H", 0.8333, 0.5, 0.2559], ["H", 0.0, 0.8333, 0.2559], ["H", 0.0, 0.3333, 0.2559], ["O", 0.5313, 0.9052, 0.8983], ["N", 0.5682, 0.5404, 0.7908], ["La", 0.4334, 0.1367, 0.7277], ["O", 0.8488, 0.162, 0.9652], ["La", 0.0414, 0.5234, 0.7892], ["O", 0.7559, 0.7872, 0.8483], ["O", 0.3078, 0.6559, 0.964], ["O", 0.6129, 0.6289, 0.9014], ["O", 0.5984, 0.4054, 0.8631], ["O", 0.5931, 0.295, 0.6913], ["O", 0.532, 0.7446, 0.7441], ["O", 0.2489, 0.7281, 0.803], ["La", 0.9542, 0.1766, 0.6664], ["N", 0.3482, 0.1425, 0.636], ["N", 0.8406, 0.6844, 0.9589], ["La", 0.5453, 0.5488, 0.7297], ["O", 0.7511, 0.507, 0.7468], ["Al", 0.2098, 0.8001, 0.7205], ["O", 0.8231, 0.6753, 0.6323], ["Al", 0.1456, 0.2175, 0.8204], ["N", 0.5711, 0.119, 0.7638], ["O", 0.2773, 0.5341, 0.8878], ["La", 0.0002, 0.5978, 0.9412], ["O", 0.3623, 0.6778, 0.6303], ["O", 0.3666, 0.9125, 0.6995], ["O", 0.736, 0.1096, 0.6978], ["O", 0.2451, 0.3668, 0.7953], ["O", 0.8057, 0.174, 0.6308], ["O", 0.9991, 0.5128, 0.6312], ["Al", 0.6028, 0.2116, 0.7991], ["O", 0.974, 0.136, 0.8368], ["O", 0.4363, 0.2215, 0.8042], ["O", 0.0371, 0.5141, 0.8403], ["La", 0.2986, 0.9875, 0.9315], ["La", 0.495, 0.5498, 0.8577], ["Al", 0.4092, 0.3584, 0.7873], ["O", 0.7478, 0.6672, 0.6966], ["O", 0.8958, 0.9478, 0.7506], ["O", 0.1248, 0.0777, 0.7954], ["La", 0.1277, 0.9476, 0.6621], ["La", 0.456, 0.7043, 0.7928], ["O", 0.4843, 0.9918, 0.963], ["La", 0.8771, 0.7548, 0.8854], ["La", 0.8045, 0.3759, 0.8583], ["O", 0.7588, 0.3923, 0.8013], ["La", 0.8192, 0.5117, 0.6645], ["O", 0.8723, 0.9191, 0.9125], ["O", 0.1917, 0.9361, 0.7413], ["O", 0.1242, 0.6497, 0.7444], ["O", 0.464, 0.7462, 0.8427], ["La", 0.8288, 0.3407, 0.7255], ["O", 0.4664, 0.4747, 0.9624], ["Al", 0.8514, 0.8617, 0.9488], ["O", 0.0055, 0.9987, 0.966], ["La", 0.681, 0.9754, 0.8559], ["O", 0.5069, 0.1704, 0.9066], ["La", 0.4709, 0.7056, 0.9267], ["La", 0.1916, 0.6084, 0.6642], ["O", 0.0653, 0.7324, 0.6934], ["N", 0.9879, 0.0131, 0.6359], ["O", 0.4145, 0.5487, 0.6883], ["O", 0.2951, 0.2779, 0.9132], ["La", 0.2581, 0.9488, 0.7949], ["O", 0.9535, 0.2755, 0.7551], ["O", 0.9122, 0.6949, 0.7891], ["La", 0.5711, 0.1083, 0.6568], ["O", 0.2647, 0.2842, 0.8507], ["O", 0.2377, 0.9339, 0.8436], ["O", 0.3278, 0.1746, 0.9657], ["O", 0.8453, 0.5237, 0.9011], ["O", 0.607, 0.1412, 0.8345], ["La", 0.3476, 0.327, 0.6641], ["O", 0.6596, 0.8817, 0.6286], ["La", 0.8748, 0.8973, 0.8056], ["La", 0.4084, 0.1699, 0.8608], ["O", 0.1804, 0.813, 0.6312], ["O", 0.1585, 0.8199, 0.9662], ["O", 0.6751, 0.9176, 0.7972], ["O", 0.9743, 0.4136, 0.6863], ["La", 0.6896, 0.986, 0.7456], ["O", 0.1701, 0.3489, 0.6342], ["O", 0.1489, 0.1609, 0.6955], ["O", 0.163, 0.3305, 0.9649], ["N", 0.7071, 0.3427, 0.9596], ["La", 0.6109, 0.4222, 0.924], ["O", 0.1333, 0.7779, 0.9049], ["O", 0.6705, 0.333, 0.6311], ["O", 0.3749, 0.3084, 0.7493], ["Al", 0.7361, 0.5328, 0.7854], ["La", 0.6196, 0.7113, 0.6594], ["La", 0.2395, 0.7154, 0.8605], ["O", 0.8397, 0.2116, 0.8858], ["La", 0.9265, 0.7545, 0.7348], ["O", 0.509, 0.5022, 0.631], ["La", 0.6927, 0.1289, 0.9299], ["La", 0.1068, 0.2856, 0.8869], ["O", 0.6802, 0.8402, 0.9631], ["La", 0.1063, 0.1812, 0.7472], ["Al", 0.3002, 0.311, 0.95]]}, "structure_after_r2scan": {"lattice_angstrom": [[9.228, 5.328, 0.0], [-9.228, 5.328, 0.0], [0.0, 0.0, 46.007]], "sites_fractional": [["Si", 0.0006, 0.5031, 0.596], ["Si", 0.168, 0.8269, 0.596], ["Si", 0.9999, 0.0046, 0.5991], ["Si", 0.1678, 0.3359, 0.5979], ["Si", 0.3372, 0.6673, 0.5951], ["Si", 0.337, 0.1621, 0.5991], ["Si", 0.5011, 0.5004, 0.5951], ["Si", 0.6689, 0.8485, 0.5948], ["Si", 0.4968, 0.9988, 0.5855], ["Si", 0.6669, 0.3381, 0.5955], ["Si", 0.8334, 0.6724, 0.5967], ["Si", 0.8314, 0.1687, 0.5958], ["C", 0.1688, 0.6644, 0.5815], ["C", 0.3296, 0.9973, 0.5812], ["C", 0.1704, 0.169, 0.5844], ["C", 0.3338, 0.4995, 0.5822], ["C", 0.499, 0.8338, 0.5798], ["C", 0.4995, 0.3326, 0.5823], ["C", 0.6666, 0.6736, 0.583], ["C", 0.837, 0.0065, 0.5817], ["C", 0.6649, 0.1686, 0.5815], ["C", 0.8337, 0.504, 0.5824], ["C", 0.0025, 0.8361, 0.5836], ["C", 0.9999, 0.3348, 0.5831], ["Si", 0.1664, 0.6655, 0.5409], ["Si", 0.3313, 0.9995, 0.54], ["Si", 0.1676, 0.1675, 0.5426], ["Si", 0.3324, 0.4988, 0.5413], ["Si", 0.4994, 0.8321, 0.5392], ["Si", 0.4991, 0.3331, 0.5414], ["Si", 0.6672, 0.6683, 0.5415], ["Si", 0.8353, 0.0014, 0.5412], ["Si", 0.667, 0.1675, 0.5398], ["Si", 0.8334, 0.5014, 0.5414], ["Si", 0.0002, 0.8337, 0.542], ["Si", 0.0008, 0.3332, 0.5417], ["C", 0.1667, 0.5, 0.5274], ["C", 0.3333, 0.8333, 0.5274], ["C", 0.1667, 1.0, 0.5274], ["C", 0.3333, 0.3333, 0.5274], ["C", 0.5, 0.6667, 0.5274], ["C", 0.5, 0.1667, 0.5274], ["C", 0.6667, 0.5, 0.5274], ["C", 0.8333, 0.8333, 0.5274], ["C", 0.6667, 1.0, 0.5274], ["C", 0.8333, 0.3333, 0.5274], ["C", 0.0, 0.6667, 0.5274], ["C", 0.0, 0.1667, 0.5274], ["Si", 0.1667, 0.5, 0.4862], ["Si", 0.3333, 0.8333, 0.4862], ["Si", 0.1667, 1.0, 0.4862], ["Si", 0.3333, 0.3333, 0.4862], ["Si", 0.5, 0.6667, 0.4862], ["Si", 0.5, 0.1667, 0.4862], ["Si", 0.6667, 0.5, 0.4862], ["Si", 0.8333, 0.8333, 0.4862], ["Si", 0.6667, 1.0, 0.4862], ["Si", 0.8333, 0.3333, 0.4862], ["Si", 0.0, 0.6667, 0.4862], ["Si", 0.0, 0.1667, 0.4862], ["C", 0.1667, 0.6667, 0.4725], ["C", 0.3333, 0.0, 0.4725], ["C", 0.1667, 0.1667, 0.4725], ["C", 0.3333, 0.5, 0.4725], ["C", 0.5, 0.8333, 0.4725], ["C", 0.5, 0.3333, 0.4725], ["C", 0.6667, 0.6667, 0.4725], ["C", 0.8333, 0.0, 0.4725], ["C", 0.6667, 0.1667, 0.4725], ["C", 0.8333, 0.5, 0.4725], ["C", 0.0, 0.8333, 0.4725], ["C", 0.0, 0.3333, 0.4725], ["Si", 0.1667, 0.6667, 0.4315], ["Si", 0.3333, 0.0, 0.4315], ["Si", 0.1667, 0.1667, 0.4315], ["Si", 0.3333, 0.5, 0.4315], ["Si", 0.5, 0.8333, 0.4315], ["Si", 0.5, 0.3333, 0.4315], ["Si", 0.6667, 0.6667, 0.4315], ["Si", 0.8333, 0.0, 0.4315], ["Si", 0.6667, 0.1667, 0.4315], ["Si", 0.8333, 0.5, 0.4315], ["Si", 0.0, 0.8333, 0.4315], ["Si", 0.0, 0.3333, 0.4315], ["C", 1.0, 0.5, 0.4179], ["C", 0.1667, 0.8333, 0.4179], ["C", 0.0, 0.0, 0.4179], ["C", 0.1667, 0.3333, 0.4179], ["C", 0.3333, 0.6667, 0.4179], ["C", 0.3333, 0.1667, 0.4179], ["C", 0.5, 0.5, 0.4179], ["C", 0.6667, 0.8333, 0.4179], ["C", 0.5, 1.0, 0.4179], ["C", 0.6667, 0.3333, 0.4179], ["C", 0.8333, 0.6667, 0.4179], ["C", 0.8333, 0.1667, 0.4179], ["Si", 1.0, 0.5, 0.3767], ["Si", 0.1667, 0.8333, 0.3767], ["Si", 0.0, 0.0, 0.3767], ["Si", 0.1667, 0.3333, 0.3767], ["Si", 0.3333, 0.6667, 0.3767], ["Si", 0.3333, 0.1667, 0.3767], ["Si", 0.5, 0.5, 0.3767], ["Si", 0.6667, 0.8333, 0.3767], ["Si", 0.5, 1.0, 0.3767], ["Si", 0.6667, 0.3333, 0.3767], ["Si", 0.8333, 0.6667, 0.3767], ["Si", 0.8333, 0.1667, 0.3767], ["C", 0.1667, 0.6667, 0.363], ["C", 0.3333, 0.0, 0.363], ["C", 0.1667, 0.1667, 0.363], ["C", 0.3333, 0.5, 0.363], ["C", 0.5, 0.8333, 0.363], ["C", 0.5, 0.3333, 0.363], ["C", 0.6667, 0.6667, 0.363], ["C", 0.8333, 0.0, 0.363], ["C", 0.6667, 0.1667, 0.363], ["C", 0.8333, 0.5, 0.363], ["C", 0.0, 0.8333, 0.363], ["C", 0.0, 0.3333, 0.363], ["H", 0.1667, 0.6667, 0.3398], ["H", 0.3333, 0.0, 0.3398], ["H", 0.1667, 0.1667, 0.3398], ["H", 0.3333, 0.5, 0.3398], ["H", 0.5, 0.8333, 0.3398], ["H", 0.5, 0.3333, 0.3398], ["H", 0.6667, 0.6667, 0.3398], ["H", 0.8333, 0.0, 0.3398], ["H", 0.6667, 0.1667, 0.3398], ["H", 0.8333, 0.5, 0.3398], ["H", 0.0, 0.8333, 0.3398], ["H", 0.0, 0.3333, 0.3398], ["Si", 0.9978, 0.497, 0.0095], ["Si", 0.163, 0.8326, 0.0013], ["Si", 0.0026, 0.0005, 0.001], ["Si", 0.1649, 0.332, 0.0004], ["Si", 0.3283, 0.6616, 0.9989], ["Si", 0.3341, 0.166, 0.0017], ["Si", 0.4949, 0.4936, 0.9986], ["Si", 0.6671, 0.8333, 0.9992], ["Si", 0.4972, 0.9972, 0.9987], ["Si", 0.6761, 0.3306, 0.996], ["Si", 0.8339, 0.6699, 0.9963], ["Si", 0.8332, 0.1615, 0.9998], ["C", 0.166, 0.6656, 0.0145], ["C", 0.3324, 0.9982, 0.0138], ["C", 0.1673, 0.1675, 0.0145], ["C", 0.3321, 0.4983, 0.0135], ["C", 0.4976, 0.8301, 0.0122], ["C", 0.5049, 0.3328, 0.0125], ["C", 0.6636, 0.6629, 0.0116], ["C", 0.833, 0.9969, 0.0143], ["C", 0.666, 0.1628, 0.0128], ["C", 0.8327, 0.5022, 0.0128], ["C", 0.9977, 0.8314, 0.0142], ["C", 0.9988, 0.3303, 0.0143], ["Si", 0.1672, 0.6671, 0.0558], ["Si", 0.3334, 0.0002, 0.0547], ["Si", 0.167, 0.1668, 0.055], ["Si", 0.3341, 0.4999, 0.0544], ["Si", 0.5003, 0.8328, 0.0539], ["Si", 0.5016, 0.3334, 0.0538], ["Si", 0.6662, 0.666, 0.0536], ["Si", 0.8323, 0.9987, 0.0546], ["Si", 0.6655, 0.1653, 0.0538], ["Si", 0.8321, 0.501, 0.0549], ["Si", 0.9988, 0.8328, 0.0546], ["Si", 0.9998, 0.3318, 0.0558], ["C", 0.1667, 0.5, 0.0683], ["C", 0.3333, 0.8333, 0.0683], ["C", 0.1667, 1.0, 0.0683], ["C", 0.3333, 0.3333, 0.0683], ["C", 0.5, 0.6667, 0.0683], ["C", 0.5, 0.1667, 0.0683], ["C", 0.6667, 0.5, 0.0683], ["C", 0.8333, 0.8333, 0.0683], ["C", 0.6667, 1.0, 0.0683], ["C", 0.8333, 0.3333, 0.0683], ["C", 0.0, 0.6667, 0.0683], ["C", 0.0, 0.1667, 0.0683], ["Si", 0.1667, 0.5, 0.1095], ["Si", 0.3333, 0.8333, 0.1095], ["Si", 0.1667, 1.0, 0.1095], ["Si", 0.3333, 0.3333, 0.1095], ["Si", 0.5, 0.6667, 0.1095], ["Si", 0.5, 0.1667, 0.1095], ["Si", 0.6667, 0.5, 0.1095], ["Si", 0.8333, 0.8333, 0.1095], ["Si", 0.6667, 1.0, 0.1095], ["Si", 0.8333, 0.3333, 0.1095], ["Si", 0.0, 0.6667, 0.1095], ["Si", 0.0, 0.1667, 0.1095], ["C", 0.1667, 0.6667, 0.1232], ["C", 0.3333, 0.0, 0.1232], ["C", 0.1667, 0.1667, 0.1232], ["C", 0.3333, 0.5, 0.1232], ["C", 0.5, 0.8333, 0.1232], ["C", 0.5, 0.3333, 0.1232], ["C", 0.6667, 0.6667, 0.1232], ["C", 0.8333, 0.0, 0.1232], ["C", 0.6667, 0.1667, 0.1232], ["C", 0.8333, 0.5, 0.1232], ["C", 0.0, 0.8333, 0.1232], ["C", 0.0, 0.3333, 0.1232], ["Si", 0.1667, 0.6667, 0.1642], ["Si", 0.3333, 0.0, 0.1642], ["Si", 0.1667, 0.1667, 0.1642], ["Si", 0.3333, 0.5, 0.1642], ["Si", 0.5, 0.8333, 0.1642], ["Si", 0.5, 0.3333, 0.1642], ["Si", 0.6667, 0.6667, 0.1642], ["Si", 0.8333, 0.0, 0.1642], ["Si", 0.6667, 0.1667, 0.1642], ["Si", 0.8333, 0.5, 0.1642], ["Si", 0.0, 0.8333, 0.1642], ["Si", 0.0, 0.3333, 0.1642], ["C", 1.0, 0.5, 0.1777], ["C", 0.1667, 0.8333, 0.1777], ["C", 0.0, 0.0, 0.1777], ["C", 0.1667, 0.3333, 0.1777], ["C", 0.3333, 0.6667, 0.1777], ["C", 0.3333, 0.1667, 0.1777], ["C", 0.5, 0.5, 0.1777], ["C", 0.6667, 0.8333, 0.1777], ["C", 0.5, 1.0, 0.1777], ["C", 0.6667, 0.3333, 0.1777], ["C", 0.8333, 0.6667, 0.1777], ["C", 0.8333, 0.1667, 0.1777], ["Si", 1.0, 0.5, 0.2189], ["Si", 0.1667, 0.8333, 0.2189], ["Si", 0.0, 0.0, 0.2189], ["Si", 0.1667, 0.3333, 0.2189], ["Si", 0.3333, 0.6667, 0.2189], ["Si", 0.3333, 0.1667, 0.2189], ["Si", 0.5, 0.5, 0.2189], ["Si", 0.6667, 0.8333, 0.2189], ["Si", 0.5, 1.0, 0.2189], ["Si", 0.6667, 0.3333, 0.2189], ["Si", 0.8333, 0.6667, 0.2189], ["Si", 0.8333, 0.1667, 0.2189], ["C", 0.1667, 0.6667, 0.2326], ["C", 0.3333, 0.0, 0.2326], ["C", 0.1667, 0.1667, 0.2326], ["C", 0.3333, 0.5, 0.2326], ["C", 0.5, 0.8333, 0.2326], ["C", 0.5, 0.3333, 0.2326], ["C", 0.6667, 0.6667, 0.2326], ["C", 0.8333, 0.0, 0.2326], ["C", 0.6667, 0.1667, 0.2326], ["C", 0.8333, 0.5, 0.2326], ["C", 0.0, 0.8333, 0.2326], ["C", 0.0, 0.3333, 0.2326], ["H", 0.1667, 0.6667, 0.2559], ["H", 0.3333, 0.0, 0.2559], ["H", 0.1667, 0.1667, 0.2559], ["H", 0.3333, 0.5, 0.2559], ["H", 0.5, 0.8333, 0.2559], ["H", 0.5, 0.3333, 0.2559], ["H", 0.6667, 0.6667, 0.2559], ["H", 0.8333, 0.0, 0.2559], ["H", 0.6667, 0.1667, 0.2559], ["H", 0.8333, 0.5, 0.2559], ["H", 0.0, 0.8333, 0.2559], ["H", 0.0, 0.3333, 0.2559], ["O", 0.5366, 0.898, 0.8992], ["N", 0.5718, 0.5296, 0.7909], ["La", 0.4415, 0.124, 0.7277], ["O", 0.8536, 0.1627, 0.9655], ["La", 0.0466, 0.5089, 0.7896], ["O", 0.7629, 0.778, 0.8486], ["O", 0.3037, 0.6511, 0.964], ["O", 0.614, 0.6202, 0.9021], ["O", 0.6069, 0.3996, 0.8633], ["O", 0.5893, 0.2866, 0.69], ["O", 0.5374, 0.736, 0.7449], ["O", 0.2532, 0.7144, 0.8033], ["La", 0.9545, 0.1728, 0.6663], ["N", 0.3522, 0.1377, 0.6356], ["N", 0.8418, 0.6818, 0.9588], ["La", 0.5444, 0.5385, 0.7291], ["O", 0.7498, 0.4977, 0.7465], ["Al", 0.2064, 0.7889, 0.7202], ["O", 0.8235, 0.6732, 0.6324], ["Al", 0.1552, 0.2083, 0.8201], ["N", 0.5814, 0.1118, 0.7635], ["O", 0.2821, 0.5292, 0.8891], ["La", 0.0051, 0.595, 0.9417], ["O", 0.3625, 0.6783, 0.63], ["O", 0.3629, 0.8919, 0.699], ["O", 0.735, 0.1062, 0.6979], ["O", 0.2498, 0.3538, 0.7944], ["O", 0.8069, 0.1738, 0.6307], ["O", 0.0034, 0.5149, 0.6314], ["Al", 0.6113, 0.2029, 0.7989], ["O", 0.9862, 0.1293, 0.8375], ["O", 0.4439, 0.2107, 0.8039], ["O", 0.0427, 0.5002, 0.8407], ["La", 0.2994, 0.9865, 0.9315], ["La", 0.5007, 0.541, 0.8582], ["Al", 0.4153, 0.3468, 0.7871], ["O", 0.7465, 0.6602, 0.6963], ["O", 0.9023, 0.9395, 0.751], ["O", 0.1327, 0.0666, 0.7959], ["La", 0.1258, 0.9413, 0.6623], ["La", 0.4662, 0.6948, 0.7935], ["O", 0.4853, 0.992, 0.9631], ["La", 0.8801, 0.7447, 0.8866], ["La", 0.8098, 0.3653, 0.8588], ["O", 0.7669, 0.3841, 0.8006], ["La", 0.8229, 0.51, 0.6645], ["O", 0.8749, 0.9129, 0.9122], ["O", 0.1957, 0.9288, 0.7407], ["O", 0.1155, 0.6386, 0.7441], ["O", 0.4699, 0.7393, 0.8436], ["La", 0.8373, 0.3366, 0.7263], ["O", 0.4645, 0.4689, 0.9621], ["Al", 0.8519, 0.8588, 0.9487], ["O", 0.0044, 0.9966, 0.966], ["La", 0.6865, 0.9641, 0.857], ["O", 0.5122, 0.1645, 0.9068], ["La", 0.4694, 0.6957, 0.927], ["La", 0.1974, 0.6036, 0.665], ["O", 0.0625, 0.7234, 0.6929], ["N", 0.9926, 0.0118, 0.6359], ["O", 0.4139, 0.5436, 0.6875], ["O", 0.2876, 0.2582, 0.9134], ["La", 0.2627, 0.9354, 0.7948], ["O", 0.9619, 0.2676, 0.7549], ["O", 0.9139, 0.6864, 0.7889], ["La", 0.576, 0.1111, 0.6568], ["O", 0.2775, 0.2791, 0.8498], ["O", 0.2469, 0.9258, 0.8435], ["O", 0.3286, 0.1715, 0.9659], ["O", 0.8514, 0.5128, 0.9021], ["O", 0.6168, 0.1344, 0.8344], ["La", 0.3478, 0.3205, 0.6636], ["O", 0.6559, 0.8822, 0.6289], ["La", 0.8827, 0.8888, 0.8061], ["La", 0.4177, 0.1619, 0.8603], ["O", 0.184, 0.8158, 0.6309], ["O", 0.1599, 0.8197, 0.9662], ["O", 0.6834, 0.9093, 0.7976], ["O", 0.9763, 0.4061, 0.686], ["La", 0.698, 0.9783, 0.7462], ["O", 0.1704, 0.348, 0.6342], ["O", 0.146, 0.1533, 0.695], ["O", 0.1642, 0.3287, 0.965], ["N", 0.7143, 0.3416, 0.9603], ["La", 0.6132, 0.4139, 0.925], ["O", 0.1347, 0.7718, 0.9052], ["O", 0.6716, 0.3328, 0.6309], ["O", 0.3814, 0.2954, 0.7489], ["Al", 0.7399, 0.5232, 0.7852], ["La", 0.6185, 0.706, 0.6586], ["La", 0.2446, 0.7067, 0.8604], ["O", 0.8474, 0.2029, 0.8866], ["La", 0.9265, 0.7439, 0.7351], ["O", 0.5063, 0.4977, 0.6307], ["La", 0.6947, 0.1198, 0.9305], ["La", 0.1085, 0.2777, 0.8853], ["O", 0.6814, 0.8391, 0.9629], ["La", 0.114, 0.1707, 0.7472], ["Al", 0.2969, 0.3038, 0.9497]]}, "definitions": "The barrier for holes is the channel's valence edge less the insulator's, and that for electrons is the insulator's conduction edge less the channel's. By our own rule, the glass's valence edge passes over one filled level for every 20 anions, which in oxides usually puts it 0.2 to 0.7 eV under the highest, and with nitrogen can put it further. Its conduction edge passes over up to as many empty levels that are spread over fewer than ten atoms.", "run_times": ["r²SCAN and HSE06 on the channel's crystal (8 atoms): 8 s on 16 vCPUs (Intel Xeon).", "melt, quench and vibrations of the glass with PET-MAD, 6 runs (97 atoms): 1,445 to 1,793 s each on 4 vCPUs (AMD EPYC).", "r²SCAN relaxation of the glass in the DFT code, 6 runs (97 atoms): 278 to 640 s each on 16 vCPUs (AMD EPYC, Intel Xeon).", "levels of the glass in the DFT code, once with HSE06 and twice with dielectric-dependent PBE0, 6 runs (97 atoms): 256 to 972 s each on 16 vCPUs (AMD EPYC, Intel Xeon).", "melt and quench of the insulator on the channel with PET-MAD, 10 runs (267 atoms): 594 to 1,360 s each on 16 vCPUs (AMD EPYC, Intel Xeon).", "r²SCAN relaxation of the stack in the DFT code, 10 runs (363 atoms): 257 to 464 s each on 16 vCPUs (AMD EPYC, Intel Xeon)."]}